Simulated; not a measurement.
{"formula": "Sc4MgNi5", "space_group": "P4/mmm", "property": "relaxed structure and formation energy", "method": {"name": "r²SCAN", "program": "dft", "known_error": "On alloys and other crystals with few anions or none in our tests, it missed measured formation enthalpies by 0.05 eV per atom and volumes by 1.5% on average. Its competing phases and elements may have used any of our builds. Put on one zero, their energies agreed within 0.13 meV per atom in nine of ten, but about one magnetic run in fifty ended in another state."}, "notes": ["A learned potential took the relaxation's first steps, and DFT finished it. No distortion of lower symmetry was looked for, except any that an order of spins or orbitals brings, so the crystal may be unstable against one.", "The hull is built from a list of measured and predicted phases of these elements, in the same method. Most of those were relaxed by a learned potential and then loosely by DFT, which in a few left the potential's cell as it was.", "In our tests the cohesive energies of 22 transition metals missed by 0.4 eV per atom on average, and a compound carries its elements' errors in proportion.", "The states at the Fermi level are averaged over about 0.1 eV.", "A label such as Sc1 counts that element's sites, in the structure's order.", "The formation energy is relative to hcp Sc (ferromagnetic in r²SCAN, unlike the real metal; the moments lower that metal by about 40 meV per Sc atom), hcp Mg and ferromagnetic fcc Ni.", "Our list of phases has no other structure of this formula, so none was compared."], "values": {"formation_energy_eV_per_atom": -0.397, "energy_above_hull_meV_per_atom": 31, "cohesive_energy_eV_per_atom": 4.51, "band_gap_eV": 0.0, "states_at_fermi_level_per_eV_per_atom": 0.57, "unenhanced_sommerfeld_coefficient_mJ_per_K2_per_mol_of_atoms": 1.33, "density_g_per_cm3": 5.42, "volume_Å3_per_atom": 15.24, "magnetic_order": "none", "dimensions_of_bonding": 3, "is_polar": false, "nearest_neighbours_Å": {"Mg–Ni": 2.68, "Sc–Ni": 2.68}, "neighbours": {"Sc1": "8 Ni (4 at 2.68 and 4 at 2.72 Å), 1 Mg at 3.02 Å and 5 Sc (4 at 3.13 and 1 at 3.16 Å)", "Sc2": "8 Ni (4 at 2.72 and 4 at 2.73 Å) and 6 Sc (4 at 3.13, 1 at 3.16 and 1 at 3.17 Å)", "Mg": "8 Ni at 2.68 Å, 2 Sc at 3.02 Å and 4 Mg at 3.13 Å", "Ni1": "8 Sc at 2.72 Å and 6 Ni (4 at 3.13 and 2 at 3.17 Å)", "Ni2": "4 Sc at 2.68 Å, 4 Mg at 2.68 Å and 6 Ni (1 at 3.03, 1 at 3.08 and 4 at 3.13 Å)", "Ni3": "8 Sc (4 at 2.72 and 4 at 2.73 Å) and 6 Ni (1 at 3.08, 4 at 3.13 and 1 at 3.17 Å)"}, "lowest_mixture_of_other_formulas": [{"formula": "ScNi", "space_group": "Pm-3m", "share_of_atoms": 0.467, "formation_energy_eV_per_atom": -0.466, "structure_is_from": "the Materials Project"}, {"formula": "ScNi2", "space_group": "Fd-3m", "share_of_atoms": 0.3, "formation_energy_eV_per_atom": -0.488, "structure_is_from": "the Materials Project"}, {"formula": "Sc2Mg3Ni2", "space_group": "Cmmm", "share_of_atoms": 0.233, "formation_energy_eV_per_atom": -0.274, "structure_is_by_analogy": true}], "energy_above_that_mixture_meV_per_atom": 31}, "structure": {"cell": {"a": 3.133, "c": 15.526}, "sites": [["Sc", "2g", 0, 0, 0.1942], ["Sc", "2g", 0, 0, 0.3979], ["Mg", "1a", 0, 0, 0], ["Ni", "1d", 0.5, 0.5, 0.5], ["Ni", "2h", 0.5, 0.5, 0.0974], ["Ni", "2h", 0.5, 0.5, 0.2957]], "relaxed_in": "r²SCAN", "before_relaxation": {"source": "a calculated one from the Alexandria database", "space_group": "P4/mmm", "cell": {"a": 3.132, "c": 15.908}, "sites": [["Sc", "2g", 0, 0, 0.1943], ["Sc", "2g", 0, 0, 0.3982], ["Mg", "1a", 0, 0, 0], ["Ni", "1d", 0.5, 0.5, 0.5], ["Ni", "2h", 0.5, 0.5, 0.0992], ["Ni", "2h", 0.5, 0.5, 0.2967]]}}, "notes_on_the_results": {"notes": ["The relaxed crystal is itself among the listed phases, one from Alexandria.", "No lower state came from starting with parallel or opposed spins. The first, coarse run had moments, which died in the relaxation."]}, "run_times": {"relaxation_and_ground_state": ["The learned potential PET-OMat, first guess at the structure, which DFT may not use (10 atoms): 10 s on 4 vCPUs (AMD EPYC).", "r²SCAN single point, 16 runs (10 atoms): from 12 s (50 k-points, spin-polarised) to 26 s (256 k-points, spin-polarised, light settings) on 4 vCPUs (AMD EPYC), summing to 5.1 min.", "r²SCAN single point, 4 runs (20 atoms, 128 k-points, spin-polarised, light settings): 14 to 26 s each on 16 vCPUs (AMD EPYC), summing to 77 s.", "r²SCAN relaxation, 3 runs (10 atoms): from 11 s (576 k-points, 4 steps) to 19 s (288 k-points, spin-polarised, 5 steps) on 16 vCPUs (AMD EPYC), summing to 48 s.", "r²SCAN single point with band energies (10 atoms, 324 k-points, bands at 162 k-points): 12 s on 16 vCPUs (Intel Xeon).", "Together these used 57 vCPU-minutes."]}}